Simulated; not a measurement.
{"formula": "AgInSe2", "space_group": "Pna2_1", "property": "spin–orbit splittings at the band edges", "method": {"name": "r²SCAN with spin–orbit coupling", "program": "dft", "known_error": "In our tests on 11 semiconductors with no atom heavier than tellurium, r²SCAN's split-off energies were typically 5% under the measured ones (in Carrier and Wei, arXiv:cond-mat/0403409), while its gaps are usually too narrow, and its spin splittings have had only one test against measurement (Sakano et al., arXiv:1205.3005)."}, "notes": ["The bands, and so the gap, were made self-consistent with spin–orbit coupling, with no atom moved.", "The remaining notes are on the crystal's structure and ground state.", "r²SCAN+rVV10 puts Cu's and Ag's filled d levels too high, so such a compound's gap is typically 0.6 to 1.1 eV too narrow, and can close."], "caution": "Some of these results are doubtful; see the notes after them.", "values": {"r²SCAN_gap_without_the_coupling_eV": 0.53, "r²SCAN_gap_with_the_coupling_eV": 0.48, "valence_top_at": "Γ", "conduction_bottom_at": "Γ", "valence_split_off_energy_eV": 0.2, "valence_spin_splitting_meV": 0, "valence_spin_splitting_coefficient_α_eV_Å": 0.16, "conduction_spin_splitting_meV": 0, "conduction_spin_splitting_coefficient_α_eV_Å": 0.1}, "measured": ["Measured on AgInSe2 (chalcopyrite, I-42d): band gap 1.23 eV.", "Measured on AgInSe2 (chalcopyrite, I-42d): band gap 1.24 eV (300 K).", "Measured on AgInSe2 (I-42d): band gap 1.18 eV."], "structure": {"cell": {"a": 7.324, "b": 8.603, "c": 7.016}, "sites": [["Ag", "4a", 0.092, 0.1224, 0], ["In", "4a", 0.0772, 0.6256, 0.0053], ["Se", "4a", 0.072, 0.626, 0.6342], ["Se", "4a", 0.0867, 0.1253, 0.6249]], "relaxed_in": "r²SCAN+rVV10", "starting_structure": "a calculated one from the Open Quantum Materials Database"}, "ground_state": {"method": "r²SCAN+rVV10", "program": "dft", "energy_above_hull_meV_per_atom": 0, "magnetic_order": "none"}, "notes_on_the_results": {"notes": ["r²SCAN's gap with the coupling, 0.48 eV, is well under HSE06's with spin–orbit coupling, 0.99, which can make the spin splittings many times too large.", "Without the coupling, the valence edge at Γ has three levels within 101 meV. With it, the second pair of levels there lies 76 meV lower than the first, and the third 251 meV lower. That fits one threefold level which the crystal field has split, with a split-off energy of 201 meV, though the levels' orbitals weren't examined.", "Without the coupling, the conduction edge isn't a threefold level that lies clear of the other bands, so it gets no split-off energy.", "Spins at the valence edge: the band's two branches lie within 1 meV of each other. Near Γ they part by 2αk, with a linear coefficient α of 0.16 eV Å along [1 0 0] and next to nothing across it. The spins keep mostly to one axis, along [0 1 0]. Their component along it makes up 96% of their squared length, with each direction of k weighted by its splitting squared. Rashba's pattern makes up 31% of the spins' squared length, with the same weights.", "Spins at the conduction edge: the band's two branches lie within 1 meV of each other. Near Γ they part by 2αk, with a linear coefficient α of 0.10 eV Å along [1 0 0], under 0.05 along [0 1 0], and next to nothing at right angles to both. The spins circle round the point at right angles to k, in Rashba's pattern. Their component along any one axis makes up at most 82% of their squared length, with each direction of k weighted by its splitting squared. Rashba's pattern makes up 88% of the spins' squared length, with the same weights."]}, "run_times": {"this_property": ["r²SCAN single point, 2 runs (16 atoms): 23 s (24 k-points) and 68 s (96 k-points) on 4 vCPUs (AMD EPYC).", "r²SCAN single point with band energies (16 atoms, 54 k-points, bands at 90 k-points): 39 s on 16 vCPUs (AMD EPYC).", "r²SCAN single point with band energies (16 atoms, 54 k-points, bands at 4 k-points): 43 s on 4 vCPUs (AMD EPYC).", "r²SCAN+SOC single point with band energies (16 atoms, 36 k-points, with a search for the band edges over many further k-points): 2.3 min on 16 vCPUs (AMD EPYC).", "Together these used 56 vCPU-minutes."]}}